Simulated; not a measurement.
{"formula": "Y3Ir2Cu2Si4", "space_group": "Immm", "property": "relaxed structure and formation energy", "method": {"name": "r²SCAN", "program": "dft", "known_error": "On alloys and other crystals with few anions or none in our tests, it missed measured formation enthalpies by 0.05 eV per atom and volumes by 1.5% on average. Its competing phases and elements may have used one too. Put on one zero, their energies agreed within 0.13 meV per atom in nine of ten, but about one magnetic run in fifty ended in another state."}, "notes": ["A learned potential took the relaxation's first steps, and DFT finished it. No distortion of lower symmetry was looked for, except any that an order of spins or orbitals brings, so the crystal may be unstable against one.", "The values with spin–orbit coupling rest on a further run, with no atom moved. All the others leave it out.", "The hull is built from a list of measured and predicted phases of these elements, in the same method. Most of those were relaxed by a learned potential and then loosely by DFT, which in a few left the potential's cell as it was.", "In our tests the cohesive energies of 22 transition metals missed by 0.4 eV per atom on average, and a compound carries its elements' errors in proportion.", "The states at the Fermi level are averaged over about 0.1 eV.", "A label such as Y1 counts that element's sites, in the structure's order.", "Our list of phases has no other structure of this formula, so none was compared."], "values": {"formation_energy_eV_per_atom": -0.938, "energy_above_hull_meV_per_atom": 0, "cohesive_energy_eV_per_atom": 5.76, "band_gap_eV": 0.0, "states_at_fermi_level_per_eV_per_atom": 0.48, "unenhanced_sommerfeld_coefficient_mJ_per_K2_per_mol_of_atoms": 1.12, "density_g_per_cm3": 7.64, "volume_Å3_per_atom": 17.61, "magnetic_order": "none", "formation_energy_with_spin_orbit_eV_per_atom": -0.929, "band_gap_with_spin_orbit_eV": 0.0, "states_at_fermi_level_with_spin_orbit_per_eV_per_atom": 0.48, "dimensions_of_bonding": 3, "is_polar": false, "nearest_neighbours_Å": {"Cu–Si": 2.3, "Ir–Si": 2.4, "Y–Si": 3.03, "Y–Cu": 3.04}, "neighbours": {"Y1": "4 Cu at 3.04 Å and 8 Si at 3.10 Å", "Y2": "6 Si (2 at 3.03 and 4 at 3.09 Å), 4 Cu at 3.09 Å and 4 Ir at 3.18 Å", "Ir": "4 Si (2 at 2.40 and 2 at 2.41 Å), 4 Ir at 2.86 Å and 4 Y at 3.18 Å", "Cu": "3 Si (2 at 2.30 and 1 at 2.33 Å) and 6 Y (2 at 3.04 and 4 at 3.09 Å)", "Si1": "2 Cu at 2.30 Å, 1 Si at 2.37 Å and 6 Y (2 at 3.03 and 4 at 3.10 Å)", "Si2": "1 Cu at 2.33 Å, 4 Ir (2 at 2.40 and 2 at 2.41 Å) and 4 Y at 3.09 Å"}, "lowest_mixture_of_other_formulas": [{"formula": "YCuSi", "space_group": "P6_3/mmc", "share_of_atoms": 0.545, "formation_energy_eV_per_atom": -0.736, "structure_is_from": "the Materials Project"}, {"formula": "YIr2Si2", "space_group": "I4/mmm", "share_of_atoms": 0.455, "formation_energy_eV_per_atom": -1.175, "structure_is_from": "the Materials Project"}], "energy_above_that_mixture_meV_per_atom": -2}, "structure": {"cell": {"a": 4.038, "b": 4.058, "c": 23.638}, "sites": [["Y", "2a", 0, 0, 0], ["Y", "4j", 0.5, 0, 0.3539], ["Ir", "4i", 0, 0, 0.2498], ["Cu", "4j", 0.5, 0, 0.0964], ["Si", "4i", 0, 0, 0.4498], ["Si", "4j", 0.5, 0, 0.1949]], "relaxed_in": "r²SCAN", "before_relaxation": {"source": "a guess, made by putting other elements into another crystal's structure, and relaxing or resizing it with learned potentials", "space_group": "Immm", "cell": {"a": 4.027, "b": 4.071, "c": 23.659}, "sites": [["Y", "2a", 0, 0, 0], ["Y", "4j", 0.5, 0, 0.3531], ["Ir", "4i", 0, 0, 0.2503], ["Cu", "4j", 0.5, 0, 0.0969], ["Si", "4i", 0, 0, 0.4496], ["Si", "4j", 0.5, 0, 0.1948]]}}, "notes_on_the_results": {"notes": ["The formation energy is relative to hcp Y (ferromagnetic in r²SCAN, unlike the real metal; the moments lower it by about 40 meV per atom), fcc Ir, fcc Cu and diamond Si.", "The relaxed crystal is itself among the listed phases, one built by analogy with a form of La₃Ir₂Cu₂Si₄.", "No lower state came from starting with parallel or opposed spins."]}, "run_times": {"relaxation_and_ground_state": ["The learned potential PET-MAD, first guess at the structure, which DFT may not use (11 atoms): 13 s on 4 vCPUs (AMD EPYC).", "r²SCAN single point, 6 runs (11 atoms): from 12 s (49 k-points, spin-polarised) to 38 s (200 k-points, spin-polarised, light settings) on 4 vCPUs (AMD EPYC), summing to 2.2 min.", "r²SCAN single point, 5 runs: from 12 s (11 atoms, 560 k-points) to 28 s (22 atoms, 100 k-points, spin-polarised, light settings) on 16 vCPUs (AMD EPYC), summing to 1.8 min.", "r²SCAN relaxation (11 atoms, 200 k-points, 5 steps): 10 s on 16 vCPUs (AMD EPYC).", "r²SCAN single point with band energies (11 atoms, 240 k-points, bands at 186 k-points): 14 s on 16 vCPUs (AMD EPYC).", "r²SCAN single point with density of states (11 atoms, 147 k-points, 1,176-point k-mesh for the density of states): 11 s on 16 vCPUs (AMD EPYC).", "r²SCAN+SOC single point with density of states (11 atoms, 147 k-points, 1,176-point k-mesh for the density of states): 37 s on 16 vCPUs (AMD EPYC).", "Together these used 58 vCPU-minutes."]}}